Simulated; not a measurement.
{"formula": "Ba6IrF", "space_group": "R-3", "property": "Mössbauer parameters", "of": {"nucleus": "193Ir"}, "method": {"name": "r²SCAN", "program": "dft", "known_error": "These runs use the DFT code's usual PAW data, as the ground state did."}, "notes": ["The hyperfine field rests on the calculated magnetic order, leaves out its orbital and dipolar parts, which can be as large, and isn't given as a value. It has hardly been tested at this nucleus, and may be several times off.", "Spin–orbit coupling is left out, which can move the gradients at and beside Ir. In our tests it moved some heavy elements' by next to nothing, and Bi's in Bi₂Se₃ by over half.", "The gradients are those of the magnetic state, whose order, uneven filling of the orbitals or slight distortion can give a site a gradient or an asymmetry that the structure's symmetry forbids.", "The remaining notes are on the crystal's structure and ground state.", "r²SCAN can give a metal moments that are too large, or that the real one lacks, and can choose the wrong order."], "caution": "The crystal's structure or ground state is in some doubt; see the notes after the results.", "structure": {"cell": {"a": 7.677, "c": 21.528}, "sites": [["Ba", "18f", -0.0001, 0.3552, 0.2511], ["Ir", "3a", 0, 0, 0], ["F", "3b", 0, 0, 0.5]], "relaxed_in": "r²SCAN", "starting_structure": "a calculated one from the Alexandria database"}, "values": {"sites": {"Ir": {"isomer_shift_mm_per_s": 3.21, "quadrupole_splitting_mm_per_s": -0.04, "Vzz_1e21_V_per_m2": -0.23, "asymmetry": 0, "Vzz_axis": "along c", "contact_hyperfine_field_T": null}}}, "ground_state": {"method": "r²SCAN", "program": "dft", "energy_above_hull_meV_per_atom": 105, "magnetic_order": "ferromagnetic", "kind_of_order_is_decided_in_this_method": false}, "notes_on_the_results": {"notes": ["The parameters are for atoms at rest. Velocities are for the γ ray of 73 keV. The splitting has the sign of eQVzz, for the ground level's tabulated quadrupole moment Q of +751 mb (Stone, IAEA, INDC(NDS)-0833, 2021).", "At Ir the calculation gives a contact hyperfine field of size 23.2 T.", "The isomer shift is against Ir metal, from the density at the nucleus by a straight line that is fitted to the measured shifts of 7 sites. So few sites make the known error itself unsure, and five of them are complex ions, which we calculated in salts of our own choice.", "The remaining notes are on the crystal's structure and ground state.", "The magnetic order is undecided, since no order with opposed spins was tried."]}, "run_times": {"this_property": ["r²SCAN single point with electric field gradients (8 atoms, 11×11×11 k-mesh, spin-polarised): 7.3 min on 16 vCPUs (Intel Xeon).", "r²SCAN single point with electric field gradients on a coarser k-mesh as a check (8 atoms, 648 k-points, spin-polarised): 74 s on 16 vCPUs (Intel Xeon).", "Together these used 2.3 vCPU-hours."]}}